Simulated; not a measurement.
{"formula": "Li2CaSiO4", "space_group": "I-42m", "property": "effective masses", "method": {"name": "r²SCAN without spin–orbit coupling or phonons, as the bare bands' conductivity masses, averaged over each edge's carriers at 300 K", "program": "The DFT code and BoltzTraP2 26.3.1", "known_error": "In our tests against HSE06 with spin–orbit coupling, r²SCAN's mean masses were 8% off for the electrons of 12 semiconductors and 13% off for the holes of nine, which were mostly too light."}, "notes": ["A carrier's mass is the harmonic mean over directions.", "The distance to the next band is the least at one k-point, among the states within 0.1 eV of the edge.", "Coordinates of k are in the reciprocal axes of the conventional cell.", "The remaining notes are on the crystal's structure and ground state.", "The gap in r²SCAN is typically 20 to 30% too narrow, by our tests."], "structure": {"cell": {"a": 5.029, "c": 6.459}, "sites": [["Li", "4d", 0, 0.5, 0.25], ["Ca", "2a", 0, 0, 0], ["Si", "2b", 0, 0, 0.5], ["O", "8i", 0.1905, 0.1905, 0.3571]], "relaxed_in": "r²SCAN", "starting_structure": "a measured one from the Crystallography Open Database"}, "values": {"electron_mass_mₑ": 0.52, "electron_masses_by_direction_mₑ": {"in the ab plane": 0.53, "along c": 0.51}, "electron_density_of_states_mass_mₑ": 0.51, "effective_density_of_conduction_states_at_300_K_per_cm3": 9.2e+18, "conduction_bottom_at": "Γ", "distance_to_the_next_conduction_band_eV": 0.54, "hole_mass_mₑ": 2.8, "hole_masses_by_direction_mₑ": {"in the ab plane": 2.9, "along c": 2.8}, "hole_density_of_states_mass_mₑ": 2.6, "effective_density_of_valence_states_at_300_K_per_cm3": 1.1e+20, "valence_top_at": "zone-boundary point k = (0, 0, 1)", "distance_to_the_next_valence_band_eV": 0.24}, "ground_state": {"method": "r²SCAN", "program": "dft", "energy_above_hull_meV_per_atom": 0, "magnetic_order": "none"}, "run_times": {"this_property": ["r²SCAN single point with band energies, 5 runs (8 atoms, 5×5×5 k-mesh): from 6 s (bands at 51 k-points) to 15 s (bands at 272 k-points) on 4 vCPUs (AMD EPYC), summing to 47 s.", "BoltzTraP2, band interpolation and Boltzmann transport (8 atoms, 4 bands, 358 irreducible k-points): 8 s on 4 vCPUs (AMD EPYC).", "Together these used 3.7 vCPU-minutes."]}}